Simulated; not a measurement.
{"formula": "BaSrAu2Bi2", "space_group": "P-3m1", "property": "plasma frequency and Fermi velocity", "method": {"name": "r²SCAN+rVV10", "program": "The DFT code and BoltzTraP2 26.3.1", "known_error": "In our tests on 28 metals, its plasma frequencies missed the measured ones by 13% in the median and were mostly too high, most of all in the magnets Fe and FeSn, at 1.7 and 2.6 times the measured."}, "notes": ["The sums over the Fermi surface are at 300 K, without spin–orbit coupling. The plasma frequency is Drude's, unscreened. All electrons are taken to have one mean free path λ, which isn't calculated. Correlations that make electrons heavier are left out."], "caution": "Some of these results are doubtful; see the notes after them.", "structure": {"cell": {"a": 4.866, "c": 8.967}, "sites": [["Ba", "1a", 0, 0, 0], ["Sr", "1b", 0, 0, 0.5], ["Au", "2d", "1/3", "2/3", 0.2744], ["Bi", "2d", "1/3", "2/3", 0.7457]], "relaxed_in": "r²SCAN+rVV10", "starting_structure": "a calculated one from the Open Quantum Materials Database"}, "values": {"plasma_frequency_eV": 1.29, "rms_fermi_velocity_1e5_m_per_s": 6.76, "resistivity_times_mean_free_path_1e-16_ohm_m2": 214, "lowest_plasma_frequency_eV": 0.55, "highest_plasma_frequency_eV": 1.53, "resistivity_times_mean_free_path_along_best_axis_1e-16_ohm_m2": 156, "resistivity_times_mean_free_path_along_worst_axis_1e-16_ohm_m2": 846}, "ground_state": {"method": "r²SCAN+rVV10", "program": "dft", "energy_above_hull_meV_per_atom": 0, "magnetic_order": "none"}, "notes_on_the_results": {"notes": ["The plasma frequency is 1.53 eV in the ab plane and 0.55 along c, with a root mean square of 1.29. On their own k-mesh, these sums have 0.042 states per eV and atom at the Fermi level.", "The resistivity times λ is 156 × 10⁻¹⁶ Ω m² in the ab plane and 846 along c, with a harmonic mean of 214.", "These figures aren't quite converged: between the two densest k-meshes that were used, the lowest, the middle and the highest plasma frequency differ by 0.01, 0.05 and 0.05 eV, and their root mean square by 3%.", "A check of the slopes at some points suggests that the interpolation makes the plasma frequency about 5% too low.", "In this method it has few carriers, whose number rests on a slight overlap of the bands, so these figures are only rough.", "The remaining notes are on the crystal's structure and ground state.", "The crystal's relaxation began in space group P3m1 with 6 atoms in the primitive cell, and ended within 0.03 Å of the higher symmetry of space group P-3m1."]}, "run_times": {"this_property": ["r²SCAN+rVV10 single point with band energies (6 atoms, 288 k-points, bands at 54 k-points): 22 s on 4 vCPUs (AMD EPYC).", "r²SCAN+rVV10 single point with band energies, 23 runs (6 atoms, 288 k-points): from 13 s (bands at 161 k-points) to 37 s (bands at 1,863 k-points) on 16 vCPUs (AMD EPYC), summing to 10 min.", "BoltzTraP2, band interpolation and Boltzmann transport, 5 runs (6 atoms, 4 bands): from 3 s (54 irreducible k-points) to 38 s (2,603 irreducible k-points) on 4 vCPUs (Intel Xeon), summing to 54 s.", "BoltzTraP2, band interpolation and Boltzmann transport, 2 runs (6 atoms, 4 bands): 3.6 min (7,191 irreducible k-points) and 17 min (14,910 irreducible k-points) on 32 vCPUs.", "Together these used 14 vCPU-hours."]}}